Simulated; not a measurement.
{"formula": "Ni3Pd5", "space_group": "P4/mmm", "property": "orbital make-up of the electronic states", "method": {"name": "r²SCAN, with Löwdin's projections of the states", "program": "our DFT code", "known_error": "In our tests on 61 crystals, our DFT code and VASP agreed within 0.05 eV on a centre and 1 point on a share nine times in ten, but another choice of orbitals often changes a share by 10 to 60% of itself, and typically moves a centre by 0.1 eV, or by 0.3 for an early metal's d and 0.7 for a metal's p."}, "notes": ["Our DFT code projects the states on free atoms' orbitals, made orthogonal by Löwdin's method, and our own script averages over energy, so counts and shares are approximate.", "A shell's centre is the mean energy of the middle 80% of its filled states, over all its element's atoms, and its marks are the means around their 10% and 90% points. Its count includes its share of the bonds, so a formally empty shell has one too.", "Energies are from the Fermi level, and states are counted down to −12 eV. A shell may have gaps between its marks, so its centre is a mean and needn't be a level. Weight in a distant band can pull a mark far out, and the centre too.", "Densities of states are of both spins, and are converged to about 5%, except beside narrow peaks and in dips. Those at the Fermi level are averaged over about 0.1 eV, so beside a steep edge they take in its tail.", "The rest of the states lies in shells that aren't named, such as most elements' outer s, or in no orbital, as between the atoms. Most metals' empty p shells aren't projected on, so their neighbours' counts and shares take in part of that weight.", "The remaining notes are on the crystal's structure and ground state.", "r²SCAN can give a metal moments that are too large, or that the real one lacks, and can choose the wrong order."], "caution": "The crystal's structure or ground state is in some doubt; see the notes after the results.", "values": {"filled_shells": {"Ni 3d": {"electrons_per_atom": 8.7, "centre_eV": -2.07, "lower_mark_eV": -4.2, "upper_mark_eV": -0.5}, "Pd 4d": {"electrons_per_atom": 9.3, "centre_eV": -3.01, "lower_mark_eV": -5.0, "upper_mark_eV": -0.9}}, "states_at_the_fermi_level_per_eV_per_atom": 1.01, "mean_states_per_eV_per_atom_in_ranges_from_the_fermi_level": {"−1.5 to 0 eV": 1.74, "−0.3 to 0 eV": 1.05, "0 to 0.3 eV": 1.02, "0 to 1.5 eV": 0.57}, "shares_at_the_fermi_level_percent": {"Ni 3d": 54, "Pd 4d": 36, "the rest": 10}, "states_at_the_fermi_level_per_eV_per_atom_of_its_element": {"Ni 3d": 1.47, "Pd 4d": 0.58}}, "structure": {"cell": {"a": 2.732, "c": 14.408}, "sites": [["Ni", "1a", 0, 0, 0], ["Ni", "2h", 0.5, 0.5, 0.3786], ["Pd", "1b", 0, 0, 0.5], ["Pd", "2g", 0, 0, 0.2603], ["Pd", "2h", 0.5, 0.5, 0.1184]], "relaxed_in": "r²SCAN", "starting_structure": "a calculated one from the Alexandria database"}, "ground_state": {"method": "r²SCAN", "program": "our DFT code", "energy_above_hull_meV_per_atom": 18, "magnetic_order": "ferromagnetic"}, "notes_on_the_results": {"notes": ["Within 1.5 eV of the Fermi level the density of states, per eV and atom and averaged over about 0.1 eV, is highest (2.56) at −1.20 eV. Within 1.5 eV of the Fermi level it is lowest (0.23) at the upper end of that range.", "The remaining notes are on the crystal's structure and ground state.", "Learned potentials relaxed some other structures of this formula and put them higher, and DFT didn't calculate them, so one may still be lower."]}, "run_times": {"this_property": ["Our DFT code, r²SCAN single point with density of states (8 atoms, 507 k-points, 2,880-point k-mesh for the density of states, spin-polarised): 31 s on 16 vCPUs (AMD EPYC)."]}}